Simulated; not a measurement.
{"formula": "BiMnS2Br", "space_group": "C2/m", "property": "magnetocrystalline anisotropy and orbital moments", "method": {"name": "r²SCAN with spin–orbit coupling, in the projected form, by second variation, without the spins' canting", "program": "dft", "known_error": "On insulators with first-row d³ or high-spin d⁵ ions in our tests, it missed the measured anisotropy by up to 0.35 meV per magnetic atom. On eight of those in the DFT code, second variation missed by up to 0.13 meV, which was half of that crystal's measured value, and gave the wrong sign for one with a tiny anisotropy. r²SCAN has no unique form for spins that can tilt. On 60 random magnets with small cells, in the DFT code but with older PAW data and coarser k-meshes, the spin–orbit part in its multicollinear form, which we trust less, differed from the projected form's by a median of 21%, and had the other sign for 6."}, "notes": ["These values belong to the calculated collinear order, which may well not be the real one, and another order would have others.", "With so heavy an element, second variation can be a third off a self-consistent result.", "None of the insulators with first-row d³ or high-spin d⁵ ions that we set against measurement had a measured anisotropy over 0.3 meV per magnetic atom. Where the calculated one was larger, PBE and r²SCAN have differed by as much as a factor of two or three.", "The anisotropy is for 0 K, and includes the dipolar energy. We haven't tested the orbital moments against measurements.", "The remaining notes are on the crystal's structure and ground state.", "Without spin–orbit coupling, the gap in r²SCAN of a compound of Pb, Bi or Po can be far wider than the real one, as it is in PbTe and Bi₂Te₃.", "With spin–orbit coupling a gap in r²SCAN is usually too narrow, so it needn't be nearer the real one than the gap without.", "r²SCAN can choose the wrong magnetic order, or give one to a crystal that really has none."], "structure": {"cell": {"a": 12.711, "b": 3.938, "c": 9.492, "beta": 91.71}, "sites": [["Bi", "4i", 0.287, 0, 0.1975], ["Mn", "2a", 0, 0, 0], ["Mn", "2c", 0, 0, 0.5], ["S", "4i", 0.0709, 0, 0.7552], ["S", "4i", 0.3629, 0, 0.9462], ["Br", "4i", 0.3652, 0, 0.5633]], "relaxed_in": "r²SCAN", "starting_structure": "a calculated one from the Materials Project"}, "values": {"anisotropy_constant_MJ_per_m3": 0.4, "anisotropy_energy_meV_per_magnetic_atom": 0.3, "easy_axis": "[0.07 −0.35 1]", "hard_axis": "[0.14 1 0.05]", "direction_is_clear_of_the_known_error": false, "orbital_moments_μB": {"spins along [0.07 −0.35 1]": {"Mn1": 0.006, "Mn2": 0.013}, "spins along [−0.72 1 0.12]": {"Mn1": 0.005, "Mn2": 0.011}}}, "ground_state": {"method": "r²SCAN", "program": "dft", "energy_above_hull_meV_per_atom": 0, "magnetic_order": "antiferromagnetic"}, "notes_on_the_results": {"notes": ["In the calculated order, spins are opposed in all of the Mn1–Mn1 pairs at 3.94 Å and in all of the Mn2–Mn2 pairs at 3.94 Å. An element's sites are numbered as they come in the structure. The real crystal's pattern can be another.", "Spin–orbit coupling is added to the collinear state by second variation. In r²SCAN the spin moments within atomic spheres are Mn1 ±4.32, Mn2 ±4.39 μB. Without spin–orbit coupling, and on a rough k-mesh, the gap is about 1.9 eV.", "The easiest direction comes out as [0.07 −0.35 1]. Spins along [−0.72 1 0.12] cost 0.296 meV per magnetic atom more, and along [0.14 1 0.05], the hardest, 0.328. The barrier between the first two is K = 0.399 MJ/m³, to within about 0.004 from the k-points and their smearing. In our tests on insulators semilocal functionals have missed by as much as this K, so which direction is easiest is in some doubt. The order has less symmetry than the crystal, and this is for the domain whose spins are reversed by the shortest step along [110] and kept by that along [1 −1 0].", "In meV per magnetic atom, the energy along [−0.72 1 0.12] less that along [0.07 −0.35 1] is made of +0.306 from spin–orbit coupling in second variation and −0.010 from the dipolar fields between the atoms (without a sample's shape). Half the change in each element's spin–orbit energy is Bi +0.130, Mn +0.157, S −0.001, Br +0.025. That splits what two elements cause together equally between them, and would add up to the first part if second order were exact.", "Orbital moments are means over a site's atoms, projected on orthogonalised (Löwdin) atomic orbitals, in second variation, and positive where parallel to the atom's spin.", "The dipolar part is summed over the spin density of the run without spin–orbit coupling. It leaves out each atom's field on itself, taking an atom to be all the points that lie nearest to it. With touching spheres as the atoms, it would be −0.011 meV per magnetic atom, in place of −0.010.", "In its projected form, r²SCAN sees the spin density only along the direction that is being tested, so a tilt of the spins away from that direction has no exchange field. Symmetry lets the spins cant when they lie along some of these directions. The projected form leaves out the energy of that canting, which can exceed the whole anisotropy, and reverse its sign. Second variation in the multicollinear form, which includes canting but can also give an ion a false anisotropy, above all one of spin ½, would make the whole energy along [−0.72 1 0.12] less that along [0.07 −0.35 1] +0.340 meV per magnetic atom, in place of +0.296.", "The finest k-mesh has 192 points, with a smearing of 0.05 eV. The directions are compared by their free energies at that smearing. The PAW data and the cutoff, of 528 eV, are the defaults of the DFT code."]}, "run_times": {"this_property": ["r²SCAN single point (20 atoms, 24 k-points, spin-polarised): 16 s on 8 vCPUs (Intel Xeon).", "NumPy and SciPy, dipolar sum over the spin density: 12 s on 8 vCPUs (Intel Xeon).", "r²SCAN single point with force-theorem magnetic anisotropy, continued from the converged state, 3 runs (20 atoms, 24 k-points, spin-polarised): from 94 s to 7.8 min (192-point k-mesh for the non-self-consistent bands) on 8 vCPUs (Intel Xeon), summing to 15 min.", "Together these used 2.0 vCPU-hours."]}}